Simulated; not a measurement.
{"material": "amorphous SiO₂/largely crystalline HfO₂ with an oxide layer of 75% Th and 25% Al", "family": "dipole layers between amorphous silica and largely crystalline hafnia", "design": {"dopant": "Th", "codopant": "Al", "share": 25}, "added_cations_1e14_per_cm2": {"Al": 1.81, "Th": 5.44}, "method": "Learned potentials made this structure. NEP89 quenched the two films, and PET-MAD relaxed them, and then, with every mass set to 25 u, melted the middle of the stack at 5000 K, held it at 3200 K for 4.5 ps, cooled it to 1400 K in 9 ps and then to 100 K, and relaxed it. r²SCAN at 500 eV (PAW, Γ point, dipole correction) then relaxed it for up to 12 steps, towards 0.12 eV/Å. Atoms tagged 0 stayed where the potentials put them, and those tagged 2 moved as one body. The undoped stacks' and crystalline oxides' values were calculated beforehand in the DFT code, with the same PAW files. A threshold shift is the vacuum step of a blank, which is the same stack with a layer of HfO₂, less this stack's.", "check_against_measurements": "This method missed its check: for six elements, differences between mean shifts were 0.32 V off, where 0.25 was allowed and predicting no change gives 0.44. That supports a large change's direction, and not its size. The other quantities are unchecked. Measured with Al alone, in other stacks: +40 mV for each 10¹⁴/cm² (Suarez-Segovia et al., IEEE Electron Device Letters), and +0.12 V for 0.56 nm of its oxide (Zheng et al., IEEE Transactions on Electron Devices, 2022). No measured shift was compared for Th.", "limits": "There is no silicon channel, gate metal or fixed charge, and the layer was put at the interface by hand. The potentials have no explicit long-range electrostatics. PET-MAD's energies favour large dipoles more than r²SCAN's do, so it probably exaggerates differences between layers. The slab's free faces can set its gap. The melt's height is fixed by an assumed volume for each oxide, which the added thickness mostly repeats.", "note": "This is one small glass. Its step scatters from glass to glass by 0.6 to 1.2 V, depending on the layer, so only the mean of many is a prediction. A state's shares are as the DFT code divides it among the atoms, and another division would give other shares.", "zero_of_the_shifts": "The blank only adds HfO₂ to HfO₂, which should shift nothing, yet its vacuum step lies 0.26 ± 0.05 V from that of the stack with no layer, for an unknown cause. So the zero of these shifts is unsure by about that much, and those from the blank were mostly more negative than the measured ones. This layer's mean shift is negative from the blank and positive from the stack with no layer, so the calculation doesn't show which way it moves a threshold.", "threshold_shift_of_all_cells_V": {"mean": -0.252, "standard_error": 0.064, "cells": 127, "mean_from_the_stack_with_no_layer": 0.019}, "r2SCAN": {"vacuum_step_hafnia_less_silica_eV": -2.191, "slab_gap_eV": 3.917, "highest_filled_state_shares": {"O": 0.91, "Si": 0.02, "Hf": 0.01, "Th": 0.05, "Al": 0.01}, "lowest_empty_state_shares": {"O": 0.4, "Si": 0.0, "Hf": 0.6, "Th": 0.0, "Al": 0.0}, "threshold_shift_V": 0.4, "largest_force_left_eV_per_angstrom": 0.246, "dopants": {"Al": {"effective_coordination_number": 3.96, "oxygen_bond_angstrom": 1.765, "share_of_its_oxygens_on_Si": 0.62, "share_of_its_oxygens_on_Hf": 0.25}, "Th": {"effective_coordination_number": 5.79, "oxygen_bond_angstrom": 2.341, "share_of_its_oxygens_on_Si": 0.48, "share_of_its_oxygens_on_Hf": 0.48}}, "Si_O_Si_bridges": 41, "oxygens_on_one_Si": 14, "O_O_bonds": 0}, "structure_from_the_learned_potentials": {"cell_angstrom": [10.5, 10.5, 29.0], "elements": "O O Si O Si O Si O O O O Si O Si O O Si O O O O O O Si O O O O Si O O O Si Si Si O O Si O O Si O Si O O Si Si O O Si O Si Si O Si Si O O O O O O O O O O O Si O O Si Si Hf O O Hf O Hf Hf O O O O O O Hf O Hf O O O O O Hf Hf O Hf Hf O O Hf Hf O O Hf Hf Hf O O Hf O Hf O O O O O O Hf Hf O O O Hf O Hf O O O O O O O O O O O O Hf O O O Hf Hf Th O Al O O Th O O Al O O O O O O O O O O Th Th Th Th", "tags": "11100011000100101010111111001111011110100100110001010000101110011011010122222211221222221121222212211121121121211122221212121121112111112112112111111111111111111111111", "positions_angstrom": [[8.897, 4.688, 9.535], [2.612, 2.709, 9.715], [0.742, 6.282, 10.812], [10.055, 2.446, 8.871], [4.059, 4.326, 5.921], [10.076, 6.903, 7.713], [2.64, 7.764, 12.615], [2.496, 0.544, 14.0], [9.13, 8.247, 5.835], [6.52, 6.773, 7.676], [8.006, 0.011, 5.767], [4.752, 9.231, 10.656], [5.602, 4.932, 5.856], [1.937, 6.441, 5.614], [1.231, 7.307, 9.662], [5.473, 0.71, 6.504], [8.335, 6.112, 14.895], [7.048, 4.171, 7.908], [7.266, 7.086, 12.21], [9.766, 10.467, 7.62], [9.264, 0.365, 10.108], [5.414, 8.197, 9.595], [4.104, 0.076, 9.924], [3.73, 1.521, 9.291], [6.11, 9.309, 17.885], [9.805, 6.745, 11.364], [3.003, 5.303, 5.075], [2.064, 6.485, 7.239], [9.296, 0.142, 11.689], [6.956, 5.571, 14.189], [4.858, 2.731, 9.039], [3.212, 7.385, 14.068], [3.913, 1.186, 6.348], [8.449, 7.625, 11.273], [7.318, 4.201, 9.523], [5.891, 9.677, 11.684], [1.884, 6.402, 11.994], [9.46, 9.825, 6.13], [6.55, 5.156, 10.538], [7.665, 1.368, 7.961], [1.809, 9.397, 5.871], [8.068, 7.837, 9.714], [6.841, 5.403, 6.853], [6.835, 9.361, 7.88], [8.82, 9.101, 11.986], [10.002, 3.64, 10.032], [6.793, 7.977, 8.735], [0.389, 10.054, 5.346], [3.007, 0.001, 5.638], [7.964, 2.617, 11.762], [3.948, 2.685, 5.629], [3.66, 3.916, 8.952], [1.074, 7.456, 8.074], [0.328, 6.162, 5.308], [9.141, 1.09, 8.636], [9.542, 6.713, 6.186], [7.369, 2.703, 10.249], [3.537, 4.511, 7.402], [5.192, 0.477, 14.009], [7.12, 3.539, 12.769], [0.762, 4.667, 10.42], [3.166, 1.264, 7.793], [1.465, 8.93, 7.434], [9.562, 3.018, 11.498], [3.623, 8.403, 11.507], [2.218, 7.992, 5.109], [4.147, 2.794, 14.284], [1.144, 10.197, 13.632], [8.254, 5.712, 6.073], [3.699, 1.842, 12.027], [6.946, 0.243, 7.01], [3.914, 1.316, 13.523], [9.813, 8.945, 23.487], [2.809, 2.448, 21.918], [8.058, 4.852, 23.914], [8.062, 1.038, 22.399], [9.807, 2.45, 21.915], [4.56, 1.038, 22.402], [4.628, 5.197, 18.627], [6.587, 1.253, 18.271], [2.81, 7.696, 21.902], [1.061, 10.09, 23.919], [6.143, 6.668, 18.242], [8.064, 10.094, 23.92], [9.811, 5.169, 22.099], [6.312, 8.947, 23.491], [6.31, 10.423, 22.11], [1.063, 6.284, 22.382], [4.653, 4.929, 16.492], [1.019, 3.692, 20.038], [4.558, 10.094, 23.925], [1.122, 8.972, 19.356], [9.816, 7.696, 21.899], [2.812, 3.701, 23.5], [6.31, 3.705, 23.495], [8.059, 2.408, 23.871], [2.774, 2.633, 19.846], [9.809, 3.702, 23.497], [9.812, 10.423, 22.103], [4.538, 3.752, 20.065], [4.641, 0.324, 18.041], [8.003, 5.519, 18.394], [4.562, 2.406, 23.875], [9.622, 5.32, 14.351], [6.191, 8.08, 19.666], [1.061, 1.037, 22.397], [9.904, 2.327, 19.82], [1.097, 6.516, 20.217], [1.061, 7.648, 23.858], [9.848, 7.969, 19.687], [1.061, 4.846, 23.915], [0.808, 5.099, 18.631], [2.78, 4.162, 18.36], [4.389, 9.106, 19.699], [6.311, 5.17, 22.094], [8.064, 7.654, 23.853], [6.306, 2.449, 21.915], [2.813, 5.166, 22.101], [2.818, 7.874, 19.782], [8.062, 6.287, 22.38], [0.797, 4.582, 16.673], [4.562, 4.85, 23.916], [8.024, 6.572, 20.19], [2.811, 8.945, 23.49], [1.088, 1.223, 20.267], [7.945, 10.319, 17.814], [1.057, 2.403, 23.872], [4.556, 6.552, 20.263], [8.104, 9.09, 19.542], [8.031, 10.176, 15.75], [6.313, 7.699, 21.901], [0.881, 1.914, 16.175], [9.856, 6.564, 18.3], [8.001, 5.592, 16.416], [3.08, 6.741, 18.128], [8.379, 2.941, 15.39], [4.565, 7.653, 23.853], [8.05, 1.681, 20.368], [6.234, 2.499, 19.818], [2.811, 10.421, 22.106], [0.107, 0.453, 12.599], [4.588, 1.241, 20.063], [4.562, 6.285, 22.38], [10.347, 3.668, 15.18], [1.06, 0.059, 17.448], [9.693, 9.036, 17.383], [9.381, 9.023, 15.645], [4.784, 5.078, 12.77], [9.407, 4.06, 18.801], [4.132, 7.516, 16.073], [8.642, 7.712, 14.789], [1.537, 3.65, 14.099], [6.473, 5.381, 12.329], [8.081, 1.066, 12.342], [4.742, 1.877, 16.683], [3.316, 9.532, 17.032], [5.8, 8.19, 15.074], [3.624, 4.998, 10.101], [6.547, 4.1, 18.587], [2.743, 1.442, 18.193], [9.607, 1.033, 18.278], [0.386, 9.777, 15.042], [1.448, 8.833, 12.838], [6.372, 3.512, 15.205], [3.057, 4.045, 12.142], [6.777, 9.465, 13.66], [2.854, 3.106, 16.213]]}, "structure_after_r2SCAN": {"cell_angstrom": [10.5, 10.5, 29.0], "elements": "O O Si O Si O Si O O O O Si O Si O O Si O O O O O O Si O O O O Si O O O Si Si Si O O Si O O Si O Si O O Si Si O O Si O Si Si O Si Si O O O O O O O O O O O Si O O Si Si Hf O O Hf O Hf Hf O O O O O O Hf O Hf O O O O O Hf Hf O Hf Hf O O Hf Hf O O Hf Hf Hf O O Hf O Hf O O O O O O Hf Hf O O O Hf O Hf O O O O O O O O O O O O Hf O O O Hf Hf Th O Al O O Th O O Al O O O O O O O O O O Th Th Th Th", "tags": "11100011000100101010111111001111011110100100110001010000101110011011010122222211221222221121222212211121121121211122221212121121112111112112112111111111111111111111111", "positions_angstrom": [[8.899, 4.696, 9.514], [2.571, 2.751, 9.659], [0.74, 6.284, 10.814], [10.055, 2.446, 8.871], [4.059, 4.326, 5.921], [10.076, 6.903, 7.713], [2.657, 7.814, 12.545], [2.531, 0.6, 13.792], [9.13, 8.247, 5.835], [6.52, 6.773, 7.676], [8.006, 0.011, 5.767], [4.782, 9.262, 10.569], [5.602, 4.932, 5.856], [1.937, 6.441, 5.614], [1.219, 7.313, 9.663], [5.473, 0.71, 6.504], [8.446, 6.132, 14.533], [7.048, 4.171, 7.908], [7.2, 7.339, 12.001], [9.766, 10.467, 7.62], [9.304, 0.341, 10.058], [5.415, 8.132, 9.587], [3.983, -0.015, 9.815], [3.69, 1.508, 9.317], [6.032, 9.461, 17.387], [9.786, 6.728, 11.35], [3.003, 5.303, 5.075], [2.064, 6.485, 7.239], [9.376, 0.168, 11.622], [7.171, 5.542, 13.714], [4.836, 2.707, 9.06], [3.059, 7.568, 14.072], [3.913, 1.186, 6.348], [8.517, 7.706, 11.167], [7.327, 4.212, 9.506], [5.983, 9.894, 11.403], [1.916, 6.434, 11.954], [9.46, 9.825, 6.13], [6.57, 5.2, 10.498], [7.665, 1.368, 7.961], [1.809, 9.397, 5.871], [8.146, 7.883, 9.614], [6.841, 5.403, 6.853], [6.835, 9.361, 7.88], [8.963, 9.122, 11.924], [9.984, 3.644, 10.034], [6.793, 7.977, 8.735], [0.389, 10.054, 5.346], [3.007, 0.001, 5.638], [7.884, 2.558, 11.728], [3.948, 2.685, 5.629], [3.658, 3.9, 8.916], [1.074, 7.456, 8.074], [0.328, 6.162, 5.308], [9.141, 1.09, 8.636], [9.542, 6.713, 6.186], [7.343, 2.713, 10.205], [3.537, 4.511, 7.402], [5.132, 0.396, 13.88], [6.887, 3.214, 12.759], [0.747, 4.666, 10.445], [3.166, 1.264, 7.793], [1.465, 8.93, 7.434], [9.471, 3.058, 11.508], [3.809, 8.4, 11.578], [2.218, 7.992, 5.109], [4.166, 2.813, 13.974], [1.209, 10.243, 13.42], [8.254, 5.712, 6.073], [3.786, 1.777, 11.757], [6.946, 0.243, 7.01], [3.961, 1.308, 13.278], [9.773, 9.182, 23.066], [2.769, 2.684, 21.497], [8.018, 5.088, 23.492], [8.021, 1.274, 21.977], [9.767, 2.687, 21.494], [4.52, 1.274, 21.98], [4.588, 5.364, 18.263], [6.579, 1.366, 17.938], [2.769, 7.932, 21.481], [1.021, 10.326, 23.498], [6.094, 6.857, 17.814], [8.024, 10.331, 23.498], [9.771, 5.405, 21.678], [6.271, 9.183, 23.07], [6.269, 10.659, 21.688], [1.022, 6.52, 21.96], [4.59, 5.089, 16.164], [0.963, 3.89, 19.649], [4.517, 10.33, 23.503], [1.093, 9.183, 18.995], [9.776, 7.933, 21.478], [2.771, 3.938, 23.079], [6.27, 3.941, 23.074], [8.018, 2.645, 23.45], [2.724, 2.843, 19.44], [9.769, 3.939, 23.076], [9.772, 10.659, 21.682], [4.505, 3.934, 19.686], [4.612, 0.536, 17.674], [7.966, 5.685, 17.992], [4.522, 2.643, 23.454], [9.758, 5.36, 14.052], [6.164, 8.261, 19.259], [1.021, 1.273, 21.976], [9.848, 2.518, 19.395], [1.044, 6.737, 19.8], [1.021, 7.884, 23.436], [9.811, 8.159, 19.21], [1.021, 5.082, 23.494], [0.77, 5.277, 18.235], [2.737, 4.377, 18.01], [4.388, 9.298, 19.317], [6.271, 5.406, 21.672], [8.024, 7.89, 23.432], [6.266, 2.685, 21.494], [2.772, 5.403, 21.68], [2.78, 8.097, 19.376], [8.021, 6.523, 21.958], [0.728, 4.602, 16.353], [4.522, 5.087, 23.494], [7.982, 6.785, 19.765], [2.77, 9.181, 23.068], [1.053, 1.428, 19.838], [7.923, 10.474, 17.414], [1.016, 2.64, 23.451], [4.53, 6.757, 19.861], [8.024, 9.283, 19.139], [8.103, 10.21, 15.39], [6.273, 7.936, 21.48], [0.906, 2.015, 15.796], [9.812, 6.717, 17.854], [7.952, 5.62, 16.016], [3.021, 6.925, 17.763], [8.442, 2.957, 15.128], [4.524, 7.889, 23.432], [8.012, 1.892, 19.968], [6.201, 2.685, 19.411], [2.771, 10.657, 21.685], [0.179, 0.59, 12.473], [4.546, 1.443, 19.68], [4.521, 6.522, 21.959], [10.336, 3.638, 14.844], [1.069, 0.227, 17.118], [9.684, 9.148, 17.124], [9.439, 9.04, 15.372], [4.736, 5.311, 12.684], [9.334, 4.249, 18.444], [4.298, 7.739, 15.895], [8.731, 7.727, 14.521], [1.612, 3.725, 13.823], [6.334, 5.734, 12.142], [8.127, 1.012, 12.264], [4.794, 2.115, 16.381], [3.251, 9.738, 16.769], [5.871, 8.023, 14.604], [3.657, 5.039, 10.01], [6.509, 4.281, 18.204], [2.735, 1.663, 17.787], [9.556, 1.2, 17.874], [0.458, 9.775, 14.812], [1.482, 8.938, 12.522], [6.399, 3.615, 14.963], [3.129, 4.06, 11.981], [6.797, 9.514, 13.4], [2.859, 3.312, 15.855]]}, "run_times": ["melt and quench of 2 cells with the learned potential PET-MAD, 64 runs (167 atoms): 3,600 to 5,682 s each on 4 vCPUs (AMD EPYC).", "r²SCAN relaxation, 127 runs (167 atoms): 162 to 1,112 s each on 16 vCPUs (AMD EPYC, Intel Xeon).", "HSE06 single point, 4 runs (167 atoms): 688 to 862 s each on 16 vCPUs (AMD EPYC, Intel Xeon)."]}